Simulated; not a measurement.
{"material": "P6₃/mmc Cr₂AlC(0001) on Pnnm CuSe₂(010)", "family": "joints between two conductors", "design": {"substrate": "CuSe2", "film": "Cr2AlC", "fit": 1}, "method": "One abrupt interface between two stoichiometric slabs in vacuum, at 0 K, with the film strained to the substrate. Indices are on the axes of each space group's standard setting. Each crystal was relaxed beforehand in r²SCAN+rVV10 in VASP. The learned potential PET-MAD ranked its faces and endings, and with D3 chose the arrangement, and but for magnetic metals and some other magnets set the film's thinning and inner displacements and each slab's far face, which DFT holds as they are. r²SCAN+rVV10 in our DFT code (PAW, 480 eV, dipole correction) relaxed up to 6 Å on each side of the interface, and the same atoms of each slab alone, for up to three pairs of endings. The values are those of the pair with the highest work of separation less the cost of its two cuts, which is the potential's less what the bare slabs gain in DFT.", "check_against_measurements": {"summary": "The works were compared with published values for 30 pairs. The 6 pairs of solid elements, whose values rest on estimated surface energies, were 0.27 J/m² off (root mean square), but the 24 of a metal on a carbide, nitride or boride, mostly measured as liquid drops and then raised by 28% (the median by which the solid metals' calculated surface energies exceed their liquids' measured surface tensions), were 1.3 J/m² too high on average, and their differences hardly beat predicting none (1.15 against 1.26 J/m²). The work functions of 41 faces, nearly all of elements, were 0.31 eV off, and 0.11 eV too low on average. Works between other compounds, and the distance, are unchecked. About a fifth of the library was added after this comparison: most of its magnets, ordered alloys and semimetals, every crystal of over 24 atoms, and those with Pr, Nd or a noble gas.", "properties": {"work of separation": {"bar": "missed, with an error in a change of 1.18 J/m², against a bar of 0.45 and 1.44 for predicting no change", "least_change_taken_as_resolved": "1.45 J/m²"}, "contact potential": {"bar": "missed, with an error in a change of 0.41 eV, against a bar of 0.30 and 0.82 for predicting no change", "least_change_taken_as_resolved": "0.45 eV"}}}, "warnings": ["Cr₂AlC is taken to have no magnetic order, and so has no spin here, whether or not r²SCAN would give it a moment.", "Nothing tests how far the two crystals would react in time, or whether this interface could be grown. Other faces, endings or oxygen contents can give very different values."], "caution": "Some of these results are doubtful; see the notes after them.", "substrate": {"formula": "CuSe2", "space_group": "Pnnm", "lattice_lengths_A": [5.006, 6.195, 3.737], "face": "(010)", "cells_in_the_ending": 1, "outer_planes_before_relaxing": "Se, Cu at 0.7 Å, Se at 1.4 Å", "on_the_relaxed_bare_face": "each element's outermost atom lies at a depth of 0.0 Å for Se and 0.9 Å for Cu", "bare_work_function_eV": 5.21}, "film": {"formula": "Cr2AlC", "space_group": "P6_3/mmc", "lattice_lengths_A": [2.824, 2.824, 12.603], "face": "(0001)", "cells_in_the_ending": 1, "outer_planes_before_relaxing": "Cr, C at 1.1 Å, Cr at 2.1 Å", "on_the_relaxed_bare_face": "each element's outermost atom lies at a depth of 0.0 Å for Cr, 1.0 Å for C and 4.2 Å for Al", "note": "The lattice lengths are the unstrained crystal's, and the bare levels the strained film's.", "bare_work_function_eV": 4.7}, "fit": "8 cells of Cr₂AlC(0001) on 3 of CuSe₂(010), with [1-100] along [100], in 56.1 Å² and 100 atoms; the film is strained by +2.3% and −0.8% in the plane and −0.7% along its normal", "values": {"work_of_separation_J_per_m2": 3.42, "shortest_distance_across_A": 2.33, "contact_potential_eV": -0.51}, "standard_errors": {}, "definitions": {"work_of_separation_J_per_m2": "The energy to part the interface into two relaxed slabs, with the film still strained.", "shortest_distance_across_A": "The shortest distance between an atom of the substrate and one of the film.", "contact_potential_eV": "The film's work function less the substrate's, on the bare faces that join."}, "search": ["the learned potential PET-MAD, with D3's dispersion, relaxed 32 placings of 2 pairs of endings, and has a work of separation of 3.46 J/m² for this one", "CuSe₂ ends, before relaxing and in one cell of its face, in Se, Cu at 0.7 Å, Se at 1.4 Å", "Cr₂AlC ends, before relaxing and in one cell of its face, in Cr, C at 1.1 Å, Cr at 2.1 Å"], "other_endings": [], "bonding": "shortest distance across 2.33 Å (Cr–Se, the film's atom first); contacts within 1.17 times their covalent radii and 0.7 Å of both atoms' shortest: Cr–Se 26.7 per nm² at 2.33–2.51 Å, Cr–Cu 5.3 per nm² at 2.58–2.80 Å", "structure": {"cell_A": [[0.0, 5.006, 0.0], [-11.211, 0.0, 0.0], [0.0, 0.0, 38.4]], "symbols": "Se Cu Se Se Cu Se Se Cu Se Se Cu Se Se Cu Se Se Cu Se Se Cu Se Se Cu Se Se Cu Se Se Cu Se Se Cu Se Se Cu Se Al Cr C Cr Al Cr C Cr Al Cr C Cr Al Cr C Cr Al Cr C Cr Al Cr C Cr Al Cr C Cr Al Cr C Cr Al Cr C Cr Al Cr C Cr Al Cr C Cr Al Cr C Cr Al Cr C Cr Al Cr C Cr Al Cr C Cr Al Cr C Cr", "substrate_atoms": 36, "positions_from_the_learned_potential_A": [[-7.48, 3.91, 7.55], [-5.61, 2.55, 8.46], [-7.48, 0.89, 8.82], [-5.61, 3.47, 10.74], [-7.48, 0.02, 11.37], [-5.61, 1.56, 12.1], [-7.36, 4.14, 13.74], [-5.62, 2.55, 14.38], [-7.33, 1.01, 15.19], [-5.23, 0.2, 18.36], [-7.49, 4.69, 17.15], [-6.83, 2.69, 18.48], [-3.75, 3.91, 7.55], [-1.88, 2.55, 8.46], [-3.74, 0.89, 8.82], [-1.87, 3.47, 10.74], [-3.74, 0.02, 11.37], [-1.87, 1.56, 12.1], [-3.73, 4.09, 14.34], [-1.85, 2.55, 14.37], [-3.74, 2.2, 15.91], [-2.26, 0.2, 18.36], [-3.74, 2.87, 18.17], [-0.65, 2.69, 18.48], [-0.01, 3.91, 7.55], [-9.35, 2.55, 8.46], [-0.01, 0.89, 8.82], [-9.35, 3.47, 10.74], [-0.01, 0.02, 11.37], [-9.35, 1.56, 12.1], [-0.11, 4.14, 13.74], [-9.34, 2.6, 14.31], [-0.14, 1.01, 15.19], [-9.35, 3.33, 16.53], [-11.21, 4.69, 17.16], [-9.35, 0.75, 18.56], [-7.95, 0.16, 30.85], [-9.35, 4.33, 28.69], [-7.95, 3.49, 27.64], [-7.95, 0.15, 26.57], [-9.35, 4.32, 24.5], [-7.89, 0.14, 22.43], [-7.95, 3.49, 21.38], [-9.35, 4.4, 20.44], [-10.76, 0.16, 30.85], [-0.94, 4.33, 28.69], [-10.75, 3.49, 27.64], [-10.75, 0.15, 26.57], [-0.97, 4.31, 24.49], [-10.8, 0.14, 22.43], [-10.75, 3.49, 21.38], [-0.97, 4.32, 20.25], [-9.35, 2.67, 30.85], [-10.75, 1.83, 28.69], [-9.35, 0.99, 27.64], [-9.35, 2.65, 26.57], [-10.77, 1.81, 24.5], [-9.35, 2.65, 22.45], [-9.35, 0.98, 21.51], [-10.69, 1.84, 20.35], [-2.35, 0.16, 30.85], [-3.74, 4.33, 28.69], [-2.34, 3.49, 27.64], [-2.34, 0.15, 26.57], [-3.75, 4.3, 24.46], [-2.36, 0.16, 22.35], [-2.34, 3.51, 21.27], [-3.75, 4.44, 20.19], [-0.95, 2.67, 30.85], [-2.34, 1.83, 28.69], [-0.94, 0.99, 27.64], [-0.94, 2.65, 26.57], [-2.36, 1.81, 24.47], [-0.97, 2.67, 22.39], [-0.93, 1.01, 21.34], [-2.24, 1.79, 20.2], [-5.15, 0.16, 30.85], [-6.55, 4.33, 28.69], [-5.15, 3.49, 27.64], [-5.14, 0.15, 26.57], [-6.53, 4.31, 24.49], [-5.12, 0.16, 22.36], [-5.15, 3.51, 21.27], [-6.52, 4.31, 20.25], [-3.75, 2.67, 30.85], [-5.15, 1.83, 28.69], [-3.74, 0.99, 27.64], [-3.74, 2.65, 26.57], [-5.13, 1.81, 24.47], [-3.74, 2.67, 22.29], [-3.74, 1.03, 21.27], [-5.25, 1.79, 20.2], [-6.55, 2.67, 30.85], [-7.95, 1.83, 28.69], [-6.55, 0.99, 27.64], [-6.55, 2.65, 26.57], [-7.93, 1.81, 24.5], [-6.51, 2.67, 22.4], [-6.56, 1.01, 21.34], [-8.0, 1.84, 20.35]], "relaxed_positions_A": [[-7.48, 3.91, 7.55], [-5.61, 2.55, 8.46], [-7.48, 0.89, 8.82], [-5.61, 3.47, 10.74], [-7.48, 0.02, 11.37], [-5.61, 1.56, 12.1], [-7.36, 4.14, 13.77], [-5.61, 2.55, 14.38], [-7.35, 1.04, 15.2], [-5.23, 0.22, 18.4], [-7.45, 4.71, 17.19], [-6.83, 2.71, 18.5], [-3.75, 3.91, 7.55], [-1.88, 2.55, 8.46], [-3.74, 0.89, 8.82], [-1.87, 3.47, 10.74], [-3.74, 0.02, 11.37], [-1.87, 1.56, 12.1], [-3.74, 4.05, 14.11], [-1.87, 2.55, 14.38], [-3.74, 2.22, 15.88], [-2.26, 0.22, 18.4], [-3.74, 2.92, 18.12], [-0.66, 2.71, 18.5], [-0.01, 3.91, 7.55], [-9.35, 2.55, 8.46], [-0.01, 0.89, 8.82], [-9.35, 3.47, 10.74], [-0.01, 0.02, 11.37], [-9.35, 1.56, 12.1], [-0.12, 4.14, 13.77], [-9.35, 2.62, 14.31], [-0.13, 1.04, 15.2], [-9.35, 3.37, 16.56], [-11.25, 4.71, 17.19], [-9.35, 0.79, 18.59], [-7.95, 0.19, 30.86], [-9.35, 4.36, 28.7], [-7.95, 3.52, 27.65], [-7.95, 0.18, 26.58], [-9.35, 4.35, 24.53], [-7.89, 0.17, 22.44], [-7.96, 3.52, 21.41], [-9.35, 4.42, 20.46], [-10.76, 0.19, 30.86], [-0.94, 4.36, 28.7], [-10.75, 3.52, 27.65], [-10.75, 0.18, 26.58], [-0.96, 4.33, 24.51], [-10.81, 0.17, 22.44], [-10.74, 3.52, 21.41], [-0.97, 4.34, 20.28], [-9.35, 2.7, 30.86], [-10.75, 1.86, 28.7], [-9.35, 1.02, 27.65], [-9.35, 2.68, 26.58], [-10.77, 1.83, 24.52], [-9.35, 2.67, 22.48], [-9.35, 1.01, 21.51], [-10.73, 1.87, 20.37], [-2.35, 0.19, 30.86], [-3.74, 4.36, 28.7], [-2.34, 3.52, 27.65], [-2.34, 0.18, 26.58], [-3.74, 4.31, 24.48], [-2.36, 0.19, 22.39], [-2.33, 3.53, 21.29], [-3.74, 4.45, 20.21], [-0.95, 2.7, 30.86], [-2.34, 1.86, 28.7], [-0.94, 1.02, 27.65], [-0.94, 2.68, 26.58], [-2.36, 1.83, 24.49], [-0.98, 2.69, 22.43], [-0.94, 1.04, 21.37], [-2.26, 1.8, 20.22], [-5.15, 0.19, 30.86], [-6.55, 4.36, 28.7], [-5.15, 3.52, 27.65], [-5.14, 0.18, 26.58], [-6.53, 4.33, 24.51], [-5.12, 0.19, 22.39], [-5.15, 3.53, 21.29], [-6.52, 4.34, 20.28], [-3.75, 2.7, 30.86], [-5.15, 1.86, 28.7], [-3.74, 1.02, 27.65], [-3.74, 2.68, 26.58], [-5.12, 1.83, 24.49], [-3.74, 2.69, 22.3], [-3.74, 1.03, 21.3], [-5.23, 1.8, 20.22], [-6.55, 2.7, 30.86], [-7.95, 1.86, 28.7], [-6.55, 1.02, 27.65], [-6.55, 2.68, 26.58], [-7.92, 1.83, 24.52], [-6.51, 2.69, 22.43], [-6.54, 1.04, 21.37], [-7.97, 1.87, 20.37]], "largest_force_eV_per_A": 0.021}, "notes_on_the_results": {"warnings": ["The joined cell has rearranged, moving an atom of Cu in CuSe₂ by 3.0 Å, and another search could end elsewhere."]}, "run_times": ["structure search with the learned potential PET-MAD and D3 (100 atoms): 177 s on 16 vCPUs (AMD EPYC).", "r²SCAN+rVV10 relaxation of a slab in our DFT code, 3 runs (36 to 100 atoms): 80 to 370 s each on 16 vCPUs (Intel Xeon).", "r²SCAN+rVV10 single point of a slab in our DFT code, 3 runs (36 to 100 atoms): 84 to 219 s each on 16 vCPUs (AMD EPYC, Intel Xeon)."]}